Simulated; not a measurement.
{"formula": "YAg3Ti4O12", "space_group": "Im-3", "property": "orbital make-up of the electronic states", "method": {"name": "r²SCAN, with Löwdin's projections of the states", "program": "our DFT code", "known_error": "In our tests on 61 crystals, our DFT code and VASP agreed within 0.05 eV on a centre and 1 point on a share nine times in ten, but another choice of orbitals often changes a share by 10 to 60% of itself, and typically moves a centre by 0.1 eV, or by 0.3 for an early metal's d and 0.7 for a metal's p."}, "notes": ["Our DFT code projects the states on free atoms' orbitals, made orthogonal by Löwdin's method, and our own script averages over energy, so counts and shares are approximate.", "A shell's centre is the mean energy of the middle 80% of its filled states, over all its element's atoms, and its marks are the means around their 10% and 90% points. Its count includes its share of the bonds, so a formally empty shell has one too.", "What a shell has below the lowest energy that is counted, as in the 2s bands of N, O and F, is left out, so its count can be short.", "Energies are from the Fermi level, and states are counted down to −12 eV. A shell may have gaps between its marks, so its centre is a mean and needn't be a level. Weight in a distant band can pull a mark far out, and the centre too.", "Densities of states are of both spins, and are converged to about 5%, except beside narrow peaks and in dips. Those at the Fermi level are averaged over about 0.1 eV, so beside a steep edge they take in its tail.", "The rest of the states lies in shells that aren't named, such as most elements' outer s, or in no orbital, as between the atoms. Most metals' empty p shells aren't projected on, so their neighbours' counts and shares take in part of that weight.", "The d shell of Y is wide enough to take in part of the neighbours' states, so its weight in the filled states and at the Fermi level can be too high.", "The remaining notes are on the crystal's structure and ground state.", "Without a U, r²SCAN can turn an insulating oxide or halide with moments into a metal.", "r²SCAN can give a metal moments that are too large, or that the real one lacks, and can choose the wrong order."], "structure": {"cell": {"a": 7.594}, "sites": [["Ag", "6b", 0, 0.5, 0.5], ["Y", "2a", 0, 0, 0], ["Ti", "8c", 0.25, 0.25, 0.25], ["O", "24g", 0, 0.1917, 0.2805]], "relaxed_in": "r²SCAN", "starting_structure": "a calculated one from the Open Quantum Materials Database"}, "values": {"filled_shells": {"Ag 4d": {"electrons_per_atom": 9.5, "centre_eV": -3.31, "lower_mark_eV": -5.5, "upper_mark_eV": -1.5}, "Y 4d": {"electrons_per_atom": 1.1, "centre_eV": -4.06, "lower_mark_eV": -6.0, "upper_mark_eV": -1.8}, "Ti 3d": {"electrons_per_atom": 2.0, "centre_eV": -4.66, "lower_mark_eV": -6.1, "upper_mark_eV": -2.0}, "O 2p": {"electrons_per_atom": 4.9, "centre_eV": -3.85, "lower_mark_eV": -5.9, "upper_mark_eV": -1.8}}, "states_at_the_fermi_level_per_eV_per_atom": 0.24, "mean_states_per_eV_per_atom_in_ranges_from_the_fermi_level": {"−1.5 to 0 eV": 0.24, "−0.3 to 0 eV": 0.16, "0 to 0.3 eV": 0.31, "0 to 1.5 eV": 0.083}, "shares_at_the_fermi_level_percent": {"Ag 4d": 43, "O 2p": 38, "Ti 3d": 15, "the rest": 3}, "states_at_the_fermi_level_per_eV_per_atom_of_its_element": {"Ag 4d": 0.7, "Y 4d": 0.02, "Ti 3d": 0.19, "O 2p": 0.15}}, "ground_state": {"method": "r²SCAN", "program": "our DFT code", "energy_above_hull_meV_per_atom": 44, "magnetic_order": "ferromagnetic"}, "notes_on_the_results": {"notes": ["Within 1.5 eV of the Fermi level the density of states, per eV and atom and averaged over about 0.1 eV, is highest (0.63) at −1.45 eV. Unaveraged, it is under 0.002, as in a gap or a very light band, from about +0.42 to +1.27 eV.", "The remaining notes are on the crystal's structure and ground state.", "The ground state's Fermi level lies about 0.4 eV below a gap of about 0.8 eV, with 2 holes between them for every 20 atoms."]}, "run_times": {"this_property": ["Our DFT code, r²SCAN single point with density of states (20 atoms, 7×7×7 k-mesh, 12×12×12 k-mesh for the density of states, spin-polarised): 35 s on 16 vCPUs (AMD EPYC)."]}}